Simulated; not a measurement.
{"formula": "SrCuScTe2S", "space_group": "Cmcm", "property": "electric field gradients and quadrupole couplings", "method": {"name": "r²SCAN", "program": "dft", "known_error": "In our tests on 74 crystals, 83 quadrupole couplings of various elements lay typically 10% from the measured ones, and within 25% four times in five, though small ones can be far off."}, "notes": ["The gradients are for atoms at rest. Vzz is the tensor's principal value of largest size. A coupling is the size of eQVzz/h, for the isotope's tabulated quadrupole moment Q (Stone, IAEA, INDC(NDS)-0833, 2021).", "Spin–orbit coupling is left out, which can move the gradients at and beside Te. In our tests it moved some heavy elements' by next to nothing, and Bi's in Bi₂Se₃ by over half.", "The remaining notes are on the crystal's structure and ground state.", "r²SCAN puts Cu's and Ag's filled d levels too high, so such a compound's gap is typically 0.6 to 1.1 eV too narrow, and can close."], "caution": "Some of these results are doubtful; see the notes after them.", "structure": {"cell": {"a": 4.111, "b": 14.204, "c": 10.253}, "sites": [["Sr", "4c", 0, 0.2769, 0.25], ["Cu", "4c", 0, 0.5184, 0.25], ["Sc", "4a", 0, 0, 0], ["Te", "8f", 0, 0.3602, 0.5586], ["S", "4c", 0, 0.9373, 0.25]], "relaxed_in": "r²SCAN", "starting_structure": "a calculated one from the Open Quantum Materials Database"}, "values": {"sites": {"Sr": {"Vzz_1e21_V_per_m2": 0.56, "asymmetry": 0.82, "isotope": "87Sr", "quadrupole_coupling_size_MHz": 4.1, "highest_NQR_line_MHz": 0.645}, "Cu": {"Vzz_1e21_V_per_m2": -1.52, "asymmetry": 0.29, "Vzz_axis": "along a", "isotope": "63Cu", "quadrupole_coupling_size_MHz": 8.08, "highest_NQR_line_MHz": 4.09}, "Sc": {"Vzz_1e21_V_per_m2": -0.55, "asymmetry": 0.95, "isotope": "45Sc", "quadrupole_coupling_size_MHz": 2.94, "highest_NQR_line_MHz": 0.568}, "Te": {"Vzz_1e21_V_per_m2": 8.97, "asymmetry": 0.01}, "S": {"Vzz_1e21_V_per_m2": 3.91, "asymmetry": 0.05, "isotope": "33S", "quadrupole_coupling_size_MHz": 6.55, "highest_NQR_line_MHz": 3.28}}}, "ground_state": {"method": "r²SCAN", "program": "dft", "energy_above_hull_meV_per_atom": 45, "magnetic_order": "none"}, "notes_on_the_results": {"notes": ["By Löwdin's projections, Cu's d orbitals hold 9.80 electrons, and dxy + dx²−y² − (dxz + dyz)/2 − dz² is +0.01, with z along the axis of Vzz. These counts move charge from anions to cations, so they compare only between sites with like neighbours, and to about 0.03 electron. A positive imbalance makes Vzz more positive, but uneven p orbitals, which aren't counted, often outweigh it.", "Where the asymmetry is near 1, Vzz's sign and axis say little."]}, "run_times": {"this_property": ["r²SCAN single point with electric field gradients (12 atoms, 144 k-points): 18 s on 4 vCPUs (AMD EPYC).", "r²SCAN single point (12 atoms, 144 k-points): 27 s on 4 vCPUs (AMD EPYC).", "Together these used 3.0 vCPU-minutes."]}}